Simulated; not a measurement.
{"formula": "ZrP2S7", "space_group": "Fddd", "property": "surface energy and band edges", "of": {"face": "(1 0 1)", "termination": "S, with S at 0.55 Å beneath it as cut"}, "method": {"name": "r²SCAN+rVV10 on a slab, with HSE06 for the band edges that are marked so", "program": "dft", "known_error": "In our tests on ten faces, ionisation energies were on average 0.4 eV off in HSE06 and 0.8 in r²SCAN, and up to 1.1 and 1.7 too low (MgO), and seven faces' affinities 0.3 and 0.4 eV off on average, and up to 0.9 and 1.2; the surface energy is untested."}, "notes": ["The band edges are the crystal's own, and leave out the face's states in the gap.", "The cut isn't flat, but goes round some atoms.", "The cut breaks 3.5 Zr–S (2.70 to 2.74 Å) bonds per nm², for the two new faces together.", "The slab is bare and stoichiometric. A learned potential (PET-OMat) chose its cut and starting positions, from which r²SCAN+rVV10 relaxed it, with its middle held. A reconstruction may have been missed.", "The remaining notes are on the crystal's structure and ground state.", "The gap in r²SCAN+rVV10 is typically 20 to 30% too narrow, by our tests."], "values": {"surface_energy_J_per_m2": 0.27, "ionisation_energy_eV": 6.43, "electron_affinity_eV": 4.58, "ionisation_energy_hse06_eV": 6.81, "electron_affinity_hse06_eV": 4.3, "gap_at_face_eV": 1.59, "filled_surface_states_above_valence_top_eV": 0.26, "tensile_surface_stress_averaged_over_directions_N_per_m": 0.0, "outer_atoms_move_out_from_slab_middle_A": {"S": -0.22}}, "structure": {"origin_choice": 2, "cell": {"a": 8.622, "b": 14.912, "c": 29.794}, "sites": [["Zr", "16g", 0.125, 0.125, 0.0152], ["P", "32h", 0.1294, 0.317, 0.182], ["S", "16f", 0.125, 0.4011, 0.125], ["S", "32h", 0.0318, 0.2836, 0.4242], ["S", "32h", 0.0751, 0.0039, 0.9474], ["S", "32h", 0.0889, 0.3441, 0.732]], "relaxed_in": "r²SCAN+rVV10", "starting_structure": "a calculated one from the Materials Project", "slab": {"atoms": 200, "thickness_A": 20.7, "surface_cell": {"a": 14.91, "b": 15.51, "gamma": 90.0}}}, "ground_state": {"method": "r²SCAN+rVV10", "program": "dft", "energy_above_hull_meV_per_atom": 0, "magnetic_order": "none"}, "run_times": {"this_property": ["The learned potential PET-OMat, first guess at the structure, which DFT may not use (40 atoms): 11 s on 4 vCPUs (AMD EPYC).", "The learned potential PET-OMat, screening and relaxations of candidate slabs, 4 runs: from 3.3 min (at most 128 atoms, 1 face) to 12 min (at most 128 atoms, 13 faces) on 16 vCPUs, summing to 23 min.", "r²SCAN+rVV10 relaxation in a fixed cell, 6 runs (cell with vacuum): from 94 s (80 atoms, 4 k-points, 8 steps) to 7.8 min (200 atoms, 4 k-points, 8 steps) on 16 vCPUs (AMD EPYC), summing to 22 min.", "r²SCAN+rVV10 single point, 12 runs: from 12 s (40 atoms, 24 k-points) to 3.0 min (200 atoms, 4 k-points, cell with vacuum) on 16 vCPUs (AMD EPYC), summing to 13 min.", "r²SCAN+rVV10 single point with band energies, 4 runs: from 13 s (40 atoms, 15 k-points, bands at 1 k-point) to 8.0 min (200 atoms, 4 k-points, bands at 14 k-points, cell with vacuum) on 16 vCPUs (AMD EPYC), summing to 19 min.", "HSE06 single point with band energies (40 atoms, 9 k-points, bands at 3 k-points): 41 s on 32 vCPUs (AMD EPYC).", "HSE06 single point, 2 runs (cell with vacuum): 31 min (80 atoms, 2 k-points) and 41 min (120 atoms, 1 k-point) on 32 vCPUs.", "HSE06 single point (120 atoms, 1 k-point, cell with vacuum): 9.6 min on 16 vCPUs (AMD EPYC).", "Together these used 62 vCPU-hours.", "These runs were for 3 cuts of its faces together."]}}